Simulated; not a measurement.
{"step": "BHN(C(CH3)(NCH3))(CH3)* → BN(C(CH3)(NCH3))(CH3)* + H*", "face": "Rh(111)", "about": "Part of a network of reactions for the thermal atomic layer deposition of Rh on itself. The slab was cut from the crystal at rev-vdW-DF2's lattice (a = 3.811 Å), and is 6.6 Å thick, with its lowest 50% of atoms held. In rev-vdW-DF2's tests of this slab with Cl, CO and an adatom, a finer k-mesh than the energies' moved an energy of adsorption by up to 0.01 eV (0.6%), a wider cell (where the site was the same) by 0.04 eV (2.1%), and more held layers by 0.06 eV (3.0%), where the percentages are of those energies' mean size. The clean slab has no moment in rev-vdW-DF2, but r²SCAN+rVV10 has a magnetic state that is 3 meV an atom lower, which isn't used.", "method": "Plane-wave PAW DFT in our DFT code. rev-vdW-DF2 made the structures and vibrations, from starts that learned potentials proposed, and r²SCAN+rVV10, optB88-vdW and RPBE are single points on those structures. optB88-vdW is close kin to rev-vdW-DF2, so their agreement shows little, and RPBE has no dispersion, so it binds large fragments too weakly. A star marks what is adsorbed. Each fragment is alone in its cell on a clean face, where a film that grows is crowded and rough. Energies are electronic, with no zero-point energy unless they say so. The slab is Rh64, with its lowest 32 atoms held, in a cell of 1.01 nm² by 25 Å, with a dipole correction. Its k-mesh is 2×2 shifted for structures and 3×3 shifted for energies, which are extrapolated from a Gaussian smearing of 0.2 eV. Each energy had a search for lower electronic states. rev-vdW-DF2's also tested for a magnet, and the other methods have spin only where it found one. Wavenumbers are with the slab held still, so by the reduced mass the stretch of a bond to one of its atoms is too low, by up to about half where that atom is much the lighter. Reactants and products are each at their lowest found, and apart, from runs that aren't among those timed here. Atoms count as bonded within 1.22 times the sum of their covalent radii plus 0.1 Å, and hollows of different stacking aren't told apart.", "search": "The learned potential PET-MAD began 18 scans and 40 guesses with the bonds half made, and refined the lowest, which it also tried at 24 other places. Another learned potential climbed from 32 copies of the lowest tops. DFT tried 3 of the lowest paths, and a lower one may exist. Moves between sites and conformers are taken to be faster than the step. One calculator jumped between all these structures, which is the likely cause of any warning on its trajectory's energy.", "known_errors": ["Against 15 barriers of small molecules on Ru, Rh, Ir and NiAl, derived from measurements (three are those of functionals that match molecular beams, one of them RPBE), the mean absolute error was 0.41 eV (46% of the mean size) in rev-vdW-DF2, 0.50 (55%) in r²SCAN+rVV10, 0.35 (39%) in optB88-vdW and 0.16 (18%) in RPBE. On average rev-vdW-DF2 put the 7 from the gas 0.56 eV (77%) too low, the 5 splittings on the surface 0.29 eV (31%) too low and the 3 recombinations 0.28 eV (22%) too high. In rev-vdW-DF2, 29 differences between them of over 0.2 eV (0.87 on average) were 58% off, and 86% had the right sign. So rev-vdW-DF2 missed our pass mark (0.2 eV and 25%, with differences under 50% off and 85% right in sign). RPBE met it. Trends between faces are barely tested. No measured case had a halogen, a precursor or a large ligand, or was on Mo or a silicide.", "A random 162 steps were searched again on PET-MAD alone, about three times as hard and from another seed. In rev-vdW-DF2 its top was over 0.1 eV lower (about 14% of a typical barrier) in 24, and that much higher in 11. Only 10 of the lower ones were converged saddles that lead to the products, and those were at most 0.5 eV lower.", "As a test of the program alone, VASP made r²SCAN+rVV10 single points on the same structures for 1099 steps of smaller fragments without spin. Its barriers differed from our DFT code's by a mean 0.004 eV (0.6% of their mean size), and by at most 0.03."], "outcome": "The top is a saddle that was converged on DFT's forces, with a negative curvature along its mode. DFT relaxations from its two sides gave the structures before and after it. Those could stop at 0.05 eV/Å, so either may be a shelf and no true minimum.", "top_above_the_reactants_eV": {"rev-vdW-DF2": 0.12, "r²SCAN+rVV10": 0.12, "optB88-vdW": 0.11, "RPBE": 0.08, "range": "0.04 eV, 37% of their mean size (0.01 eV without RPBE)"}, "reaction_energy_eV": {"rev-vdW-DF2": -0.42, "r²SCAN+rVV10": -0.42, "optB88-vdW": -0.49, "RPBE": -0.97, "range": "0.55 eV, 96% of their mean size (0.07 eV without RPBE)", "signs": "agree"}, "rates": {"about": "By transition-state theory, at kT/h over the highest in free energy of the top and the two sides, with no tunnelling, diffusion or count of equivalent paths. Where two fragments meet, a constant is per site, and is to be multiplied by both coverages. The adsorbate's atoms vibrate harmonically on a rigid slab, with imaginary modes and those under 50 cm⁻¹ raised to that, which understates the entropy of what is loosely bound.", "°C": [200, 300, 400], "forward": {"rev-vdW-DF2_zero_point_change_to_the_top_eV": -0.07, "rev-vdW-DF2_prefactor_over_the_top_at_300_°C_per_s": "2.3e+13", "log10_rate_constant_per_s": {"rev-vdW-DF2": [12.7, 12.9, 13.0], "r²SCAN+rVV10": [12.8, 13.0, 13.1], "optB88-vdW": [12.8, 13.0, 13.1], "RPBE": [13.0, 13.1, 13.1], "range": [0.3, 0.2, 0.1], "range_without_RPBE": [0.1, 0.1, 0.1]}}, "backward": {"rev-vdW-DF2_zero_point_change_to_the_top_eV": -0.06, "rev-vdW-DF2_prefactor_over_the_top_at_300_°C_per_s": "1.3e+12", "log10_rate_constant_per_s": {"rev-vdW-DF2": [6.9, 7.9, 8.5], "r²SCAN+rVV10": [7.0, 7.9, 8.6], "optB88-vdW": [6.2, 7.3, 8.1], "RPBE": [1.4, 3.3, 4.6], "range": [5.6, 4.6, 4.0], "range_without_RPBE": [0.8, 0.6, 0.5]}}}, "in_rev-vdW-DF2": {"apart": {"BHN(C(CH3)(NCH3))(CH3)*": "B to 3 Rh; H to 1 Rh; N to 1 Rh; C to 1 Rh; N to 2 Rh", "BN(C(CH3)(NCH3))(CH3)*": "B to 3 Rh; N to 1 Rh", "H*": "H to 3 Rh"}, "along_the_path": {"before": {"eV_against_the_top_on_the_structures_mesh": -0.11, "parting_B1–H2_Å": 1.35, "bonded": "B to 3 Rh; H to 1 Rh; N to 1 Rh; C to 1 Rh; N to 2 Rh"}, "top": {"eV_against_the_top_on_the_structures_mesh": 0.0, "parting_B1–H2_Å": 1.94, "bonded": "B to 3 Rh; H to 1 Rh; C to 1 Rh; N to 2 Rh"}, "after": {"eV_against_the_top_on_the_structures_mesh": -0.24, "parting_B1–H2_Å": 3.25, "bonded": "B to 3 Rh; H to 3 Rh; C to 1 Rh; N to 2 Rh"}}, "at_the_top": {"bonds_to_the_slab_Å": {"B1–Rh(s)": [2.02, 2.06, 2.1], "H2–Rh(s)": [1.6], "C8–Rh(s)": [2.12], "N13–Rh(s)": [2.07, 2.08]}, "own_bonds_Å": {"B1–N3": 1.45, "N3–C4": 1.46, "N3–C8": 1.47, "C8–C9": 1.51, "C8–N13": 1.47, "N13–C14": 1.47}, "bader_charge_e": 0.02, "bader_charges_e": {"B1": 0.97, "N3": -1.35, "C4": 0.34, "C8": 0.52, "C9": 0.02, "N13": -0.89, "C14": 0.3}, "work_function_eV": {"clean": 5.43, "with_it": 4.11}, "d_band_centre_of_the_bonded_atoms_when_clean_eV": -1.77, "largest_move_of_a_slab_atom_Å": 0.21, "wavenumbers_cm-1": "327i 86 107 138 162 185 214 239 255 264 272 285 304 310 352 435 523 529 573 637 715 823 959 991 1013 1062 1078 1086 1090 1130 1164 1275 1342 1370 1399 1400 1413 1415 1425 1434 1447 1921 2893 2902 2923 2963 2977 2981 2995 3030 3032", "structure_Å": "B1 0.00 0.00 1.33; H2 -0.13 1.88 1.79; N3 -0.31 -1.03 2.30; C4 -1.31 -0.94 3.37; H5 -1.80 0.04 3.30; H6 -2.08 -1.72 3.25; H7 -0.84 -1.05 4.36; C8 0.42 -2.28 2.04; C9 0.28 -3.35 3.10; H10 0.57 -2.97 4.10; H11 0.92 -4.20 2.84; H12 -0.76 -3.71 3.15; N13 1.80 -1.92 1.69; C14 2.64 -1.47 2.81; H15 2.11 -0.69 3.39; H16 3.58 -1.05 2.42; H17 2.88 -2.33 3.47; Rh(s) 1.45 -0.71 0.05; Rh(s) -0.04 1.67 0.21; Rh(s) -1.45 -0.72 -0.01; Rh(s) -0.09 -3.02 0.12; Rh(s) 2.63 -3.02 0.13"}}, "run_times": ["a search for a fragment's poses with the learned potential PET-MAD (81 atoms): 1,019 s on 16 vCPUs (Intel Xeon).", "a search for a step's saddles with the learned potential PET-MAD (81 atoms): 611 s on 16 vCPUs (Intel Xeon).", "rev-vdW-DF2 search for a saddle and its ends in our DFT code, with the learned potential PET-MAD choosing the steps (81 atoms): 753 s on 16 vCPUs (AMD EPYC).", "rev-vdW-DF2 relaxation of a slab in our DFT code (64 atoms): 27 s on 16 vCPUs (AMD EPYC).", "rev-vdW-DF2 single point on a slab in our DFT code, with a search for lower electronic states, 3 runs (64 to 81 atoms): 18 to 525 s each on 16 vCPUs (AMD EPYC).", "r²SCAN+rVV10 single point on a slab in our DFT code, with a search for lower electronic states, 2 runs (64 to 81 atoms): 101 to 482 s each on 16 vCPUs (AMD EPYC, Intel Xeon).", "optB88-vdW single point on a slab in our DFT code, with a search for lower electronic states, 2 runs (64 to 81 atoms): 40 to 185 s each on 16 vCPUs (AMD EPYC, Intel Xeon).", "RPBE single point on a slab in our DFT code, with a search for lower electronic states, 2 runs (64 to 81 atoms): 29 to 70 s each on 16 vCPUs (AMD EPYC, Intel Xeon).", "searches for saddles and their ends with a learned potential, and not DFT (81 atoms): 21 s on one shared H100.", "rev-vdW-DF2 force constants of an adsorbate by finite differences in our DFT code, 3 runs (81 atoms): 489 to 1,361 s each on 16 vCPUs (AMD EPYC, Intel Xeon)."]}